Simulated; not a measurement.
{"formula": "Ba3PtO5", "space_group": "P4/mbm", "property": "Bader charges", "method": {"name": "r²SCAN, with Bader's analysis of the density", "program": "our DFT code", "known_error": "In our tests on over 100 crystals, our DFT code's and VASP's mean charges of an element differed by 0.01 e in the median, and by about 0.3 e at most, in perchlorates, where our DFT code's match a calculation with all the electrons."}, "notes": ["Sites are numbered by element in the order of the structure's list, and are given only where an element's atoms differ by 0.05 e or more.", "A Bader charge is not an oxidation state: in a salt it's usually smaller, and in an alloy it also counts how the atoms share the space.", "Our own script averages the atoms' charges, and gives any maximum of the density on a bond between two like atoms of a non-metal or metalloid to those atoms.", "Electrons between the atoms, as in an electride, count as an atom's unless the density has a maximum there.", "The values leave out spin–orbit coupling.", "The remaining notes are on the crystal's structure and ground state.", "Without a U, r²SCAN can turn an insulating oxide or halide with moments into a metal.", "The magnetic orders were compared without spin–orbit coupling, which is strong on Pt, and can change which is lowest.", "r²SCAN can give a metal moments that are too large, or that the real one lacks, and can choose the wrong order."], "caution": "The crystal's structure or ground state is in some doubt; see the notes after the results.", "structure": {"cell": {"a": 7.204, "c": 6.206}, "sites": [["Ba", "2a", 0, 0, 0], ["Ba", "4h", 0.1741, 0.6741, 0.5], ["Pt", "2d", 0, 0.5, 0], ["O", "2b", 0, 0, 0.5], ["O", "8k", 0.3641, 0.8641, 0.2163]], "relaxed_in": "r²SCAN", "starting_structure": "a calculated one from the Alexandria database"}, "values": {"mean_charges_e": {"Ba": 1.56, "Pt": 1.15, "O": -1.17}, "charges_of_unlike_sites_e": {"Ba1": 1.6, "Ba2": 1.54, "O1": -1.32, "O2": -1.13}, "mean_basin_volumes_Å3": {"Ba": 23.2, "Pt": 18.9, "O": 14.5}}, "ground_state": {"method": "r²SCAN", "program": "our DFT code", "energy_above_hull_meV_per_atom": 88, "magnetic_order": "ferromagnetic"}, "notes_on_the_results": {"notes": ["The remaining notes are on the crystal's structure and ground state.", "Spin–orbit coupling takes the ground state's density of states at the Fermi level from 0.74 to 0.54 per eV per atom. So large a change may come from a sharp peak, and is then unreliable."]}, "run_times": {"this_property": ["Our DFT code, r²SCAN single point with Bader charges (18 atoms, 320 k-points, spin-polarised): 41 s on 16 vCPUs (AMD EPYC)."]}}